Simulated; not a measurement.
{"film": "amorphous InGaZnO₄", "gas": "H₂", "bond": "Zn–O", "reaction": "Zn–O + H₂ → Zn–H + H–O", "method": "Plane-wave PAW DFT in VASP 6.6.1, at Γ, in fixed periodic cells with one molecule and no spin. The learned potential PET-MAD, with D3(BJ), proposed paths from each bond's roomiest sides, chose the bonds that DFT repeats, and chose the optimiser's steps. r²SCAN+rVV10 converged every minimum and saddle on its own forces at 400 eV, and relaxed down both sides of each saddle. Vibrations, and the energies that an outcome or a doubt quotes, are also at those settings. The other energies are single points at those structures, at 600 eV and with harder PAW datasets for most non-metals, in r²SCAN+rVV10, r²SCAN, rev-vdW-DF2 and PBE0-D3(BJ), of which the last three may prefer other structures. The top and the products were also tried as a triplet and with opposed spins, in r²SCAN+rVV10.", "cells": "The film is modelled by 6 periodic cells, with no surface, which were chosen from 8 for a low energy and a wide gap. First the learned potential PET-MAD-S 1.6 quenched them from the melt at a median of about 60 K/ps, with springs to keep hot anions from pairing. r²SCAN, in an earlier build of our DFT code, then aged each by keeping whichever of over 100 local disturbances lowered it, and r²SCAN+rVV10 relaxed it to zero stress. This record uses 3 of them, with their atoms relaxed again in VASP.", "atoms_in_a_cell": {"Ga": 15, "In": 15, "O": 60, "Zn": 15}, "check_against_measurements": "These reactions missed our check against the literature, which is thin, and covers only H₂O and H₂ at Si–O, Ge–O, Si–Si and Si–N. With zero-point energies, r²SCAN+rVV10's lowest energies of reaction were 0.5 to 1.6 eV under four measured enthalpies, in silica, a sodium silicate and amorphous silicon, with one sign right. That mean error of 1.1 eV, or 530% of their size, misses both our first mark of 35% and the looser 0.3 eV that replaced it. Looking afterwards, we found each measured value between our lowest and typical ones, so these quickly made cells' most strained bonds are probably weaker than those that such measurements see. Only two of three measured orders were right, as H₂ came out harder to free from silicon than from its nitride. Two barriers met their mark of 25% on average, which says little: H₂'s release from silicon was 36% too high, and SiO₂'s typical barrier for H₂O matched a value that a model only extrapolates from the growth of cracks.", "known_errors": "In 14 such reactions of small molecules, all four functionals put the top too low against CCSD(T), by 0.16 to 0.23 eV on average (12 to 18%). So their agreement doesn't bound the error, and a rate may be 10³ to 10⁴ times too high at 25 °C, though tunnelling would raise the true one. Their energies of reaction were 0.03 to 0.05 eV off (4 to 8%). At 26 bonds in films, none of them a sulphide or selenide, our second DFT code agreed in r²SCAN+rVV10 to about 0.01 eV (1 to 2%). So did a 2×2×2 mesh, but for In₂O₃ and silicon's Si–Si, where it was 0.05 to 0.08 eV higher (3 to 13%). The search can miss the molecule's lowest pose near a bond, which leaves a barrier too low. The rest is by the learned potential. In a cell twice as wide, tops moved by 0.05 eV on average (3%) and products by 0.08 eV (13%), mostly down. The choice of random bonds leaves a typical value unsure by about 0.2 eV (11% of a top, and 27% of an energy of reaction), and a lowest value depends on these cells' few most strained bonds. The search is less sure in a film with a metal. In three of six such cases, twice the effort found a top or products 0.3 to 0.4 eV lower (about half the lowest values' mean size). It moved medians by up to 0.4 eV (45% of their mean size) for H₂O, and by up to 1.9 eV (160%) for HBr in Al₂O₃, so a large molecule's typical values in a dense film mean little.", "definitions": "The molecule H–Y splits across one of the film's bonds M–X, to give M–Y and X–H. Here M is Zn, X is O, and Y is the molecule's other H. At a metal, Y usually ends among several cations, of which M is only one and needn't be the nearest, so a film's different bonds can give much the same products. H₂ might instead reduce the cations, with both H on O, which wasn't searched, and may end far lower. Energies over the free gas include the strain of making room in a cell of fixed volume, which a surface would spare, and which can outweigh the bonds' own energies in a dense film or for a large molecule. The molecule reacts alone, inside the film. A second molecule, a surface, a charge or a radical can lower the barrier greatly. Other reactions, as where H goes to an atom that isn't bonded to M, weren't searched, and may be easier or end lower. These products too may lie lower once they have moved further apart. The top is the path's highest saddle, and the barrier counts from the lowest minimum found before it, which is usually the intact molecule near the bond or bound to M. Its way through the film to that minimum isn't included, and may be the slower step. The potential also proposed other forms of the molecule and of the products near the path's two ends, and the ways between those and the path weren't followed. The energy of reaction is that of the products' lowest form found. Where the film relaxed lower once the gas was taken away, energies count from that. Rates are for one bond, by harmonic transition-state theory, with no tunnelling or back reaction. Only the molecule, M, X and X's own H vibrate, none more softly than 60 cm⁻¹. A prefactor goes with the barrier as given, and so holds the zero-point term. The rate at 1 bar is the rate once there times the chance that a molecule is there, in equilibrium with an ideal gas, and free energies have each gas at 1 bar. The film needn't last at these temperatures.", "search": "The cells have 167 such bonds. The potential searched 24 at random, and 24 more whose tops or products were their cell's lowest in a quicker look at the rest. At the random ones it found a saddle at 19, products that didn't last at 4 and the molecule splitting at another bond first at 1. Those counts aren't DFT's.", "summary_eV": {"the lowest top over the free gas": {"r²SCAN+rVV10": 0.8, "r²SCAN": 0.95, "rev-vdW-DF2": 0.79, "PBE0-D3(BJ)": 0.9}, "the barrier at the bond with the lowest top": {"r²SCAN+rVV10": 0.91, "r²SCAN": 0.92, "rev-vdW-DF2": 0.81, "PBE0-D3(BJ)": 1.02}, "the lowest energy of reaction": {"r²SCAN+rVV10": -0.34, "r²SCAN": -0.2, "rev-vdW-DF2": -0.25, "PBE0-D3(BJ)": -0.36, "note": "H₂ might instead reduce the cations, with both H on O, which wasn't searched, and may end far lower. With the gas taken from the path's start, the film relaxes to a form 0.18 eV over its first, so energies over the bare film may be too high by as much, and the barrier off by as much."}, "a typical top over the free gas": {"r²SCAN+rVV10": 1.53, "r²SCAN": 1.66, "rev-vdW-DF2": 1.6, "PBE0-D3(BJ)": 1.53, "note": "It's over 3 bonds."}, "a typical barrier": {"note": "None is given at a metal, where it would mostly measure dragging a bound molecule from another cation to a crowded bond."}, "a typical energy of reaction": {"r²SCAN+rVV10": 1.2, "r²SCAN": 1.33, "rev-vdW-DF2": 1.29, "PBE0-D3(BJ)": 1.17, "note": "It's over 3 bonds."}}, "methods_agree_on": {"the sign of the lowest energy of reaction": true, "the sign of a typical energy of reaction": true, "the order of the bonds' tops": false, "the order of their energies of reaction": true}, "bonds": [{"cell": 1, "atoms_M_and_X": [93, 45], "chosen_for": "being typical", "outcome": "The path has one saddle. The barrier counts from another minimum of the molecule's, which lies 0.08 eV under the path's start. The products' lowest form is 0.10 eV under the path's own end.", "over_the_free_gas_and_the_bare_film_eV": {"before the top": {"r²SCAN+rVV10": 0.51, "r²SCAN": 0.64, "rev-vdW-DF2": 0.63, "PBE0-D3(BJ)": 0.5}, "top": {"r²SCAN+rVV10": 1.46, "r²SCAN": 1.59, "rev-vdW-DF2": 1.48, "PBE0-D3(BJ)": 1.48}, "products": {"r²SCAN+rVV10": 1.11, "r²SCAN": 1.22, "rev-vdW-DF2": 1.28, "PBE0-D3(BJ)": 1.04}}, "barrier_eV": {"r²SCAN+rVV10": 0.95, "r²SCAN": 0.96, "rev-vdW-DF2": 0.86, "PBE0-D3(BJ)": 0.98}, "r²SCAN+rVV10": {"zero-point_energies_to_add_eV": {"before the top": 0.17, "top": 0.12, "products": 0.25}, "top's_imaginary_wavenumber_with_the_rest_of_the_film_held_per_cm": 610, "bare_film": {"M's_neighbours_Å": "O 1.95, O 2.06, O 2.08, O 2.09, O 2.14", "X's_neighbours_Å": "Zn 1.99, Zn 2.06, In 2.11, In 2.24", "angles_at_X_from_M_degrees": [84, 115, 138], "distances_Å": {"M–X": 2.06}, "Bader_charges": {"M": 1.3, "X": -1.28}, "gap_at_Γ_eV": {"r²SCAN+rVV10": 1.49, "PBE0-D3(BJ)": 3.42}}, "before the top": {"distances_Å": {"M–X": 2.08, "M–Y": 4.14, "Y–H": 0.76, "X–H": 3.81}, "Bader_charges": {"M": 1.3, "X": -1.28, "Y": 0.02, "H": -0.04}, "Y's_neighbours_Å": "H 0.76", "gap_at_Γ_eV": {"r²SCAN+rVV10": 1.59, "PBE0-D3(BJ)": 3.52}}, "top": {"distances_Å": {"M–X": 2.58, "M–Y": 2.16, "Y–H": 0.91, "X–H": 1.28}, "Bader_charges": {"M": 1.28, "X": -1.23, "Y": -0.32, "H": 0.33}, "gap_at_Γ_eV": {"r²SCAN+rVV10": 1.36, "PBE0-D3(BJ)": 2.89}}, "products": {"distances_Å": {"M–X": 2.81, "M–Y": 1.62, "Y–H": 1.28, "X–H": 1.0}, "Bader_charges": {"M": 1.15, "X": -1.29, "Y": -0.42, "H": 0.57}, "Y's_neighbours_Å": "Zn 1.62, Ga 1.74", "other_bonds_changed": {"made": {"Ga–H(Y)": 1, "Ga–O": 1}, "parted": {"O–Zn(M)": 1}}, "gap_at_Γ_eV": {"r²SCAN+rVV10": 1.6, "PBE0-D3(BJ)": 3.35}}, "atoms_about_M_at_the_top_Å": "Zn(M) 0.00 0.00 0.00; O -1.18 -1.04 -1.13; O -1.11 0.37 1.61; O -0.21 1.94 -0.51; O 1.54 -0.41 1.28; H(H) 1.36 -0.94 -1.21; H(Y) 0.96 -1.70 -0.91; O(X) 2.00 0.09 -1.63; Zn 1.66 2.00 -1.14; Ga 1.99 -2.16 0.62; In -1.44 -2.75 0.07; O 0.53 -3.29 0.67; O 0.48 -1.52 -3.52; In 1.32 0.46 -3.70; O 3.22 -2.66 -0.75; O 1.79 2.56 -3.00; In 3.50 -1.24 -2.34; O 3.59 0.41 -3.70", "rates": {"25 °C": {"log10_prefactor_per_s": 13.4, "log10_rate_once_there_per_s": -2.8, "log10_rate_at_1_bar_per_s": -19.3, "its_range_over_the_methods": [-21.5, -19.3], "free_energy_of_reaction_eV": 1.67}, "400 °C": {"log10_prefactor_per_s": 12.9, "log10_rate_once_there_per_s": 5.8, "log10_rate_at_1_bar_per_s": -5.0, "its_range_over_the_methods": [-6.0, -5.0], "free_energy_of_reaction_eV": 2.18}, "900 °C": {"log10_prefactor_per_s": 12.7, "log10_rate_once_there_per_s": 8.6, "log10_rate_at_1_bar_per_s": -0.2, "its_range_over_the_methods": [-0.7, -0.2], "free_energy_of_reaction_eV": 2.87}}}}, {"cell": 1, "atoms_M_and_X": [95, 76], "chosen_for": "low products", "outcome": "The path has one saddle. The barrier counts from another minimum of the molecule's, which lies 0.03 eV under the path's start.", "over_the_free_gas_and_the_bare_film_eV": {"before the top": {"r²SCAN+rVV10": 0.79, "r²SCAN": 0.93, "rev-vdW-DF2": 0.89, "PBE0-D3(BJ)": 0.81}, "top": {"r²SCAN+rVV10": 1.25, "r²SCAN": 1.37, "rev-vdW-DF2": 1.33, "PBE0-D3(BJ)": 1.26}, "products": {"r²SCAN+rVV10": -0.34, "r²SCAN": -0.2, "rev-vdW-DF2": -0.25, "PBE0-D3(BJ)": -0.36}}, "barrier_eV": {"r²SCAN+rVV10": 0.45, "r²SCAN": 0.44, "rev-vdW-DF2": 0.44, "PBE0-D3(BJ)": 0.45}, "r²SCAN+rVV10": {"zero-point_energies_to_add_eV": {"before the top": 0.16, "top": 0.14, "products": 0.22}, "top's_imaginary_wavenumber_with_the_rest_of_the_film_held_per_cm": 203, "bare_film": {"M's_neighbours_Å": "O 1.89, O 1.91, O 1.99, O 2.08", "X's_neighbours_Å": "Ga 1.91, Zn 1.99, In 2.07", "angles_at_X_from_M_degrees": [100, 116], "distances_Å": {"M–X": 1.99}, "Bader_charges": {"M": 1.28, "X": -1.27}, "gap_at_Γ_eV": {"r²SCAN+rVV10": 1.49, "PBE0-D3(BJ)": 3.42}}, "before the top": {"distances_Å": {"M–X": 2.09, "M–Y": 2.81, "Y–H": 0.76, "X–H": 3.21}, "Bader_charges": {"M": 1.33, "X": -1.28, "Y": -0.15, "H": 0.13}, "Y's_neighbours_Å": "H 0.76", "other_bonds_changed": {"made": {"Ga–O": 1, "O–Zn": 1, "O–Zn(M)": 1}, "parted": {"Ga–O": 2, "In–O": 1, "O–Zn": 1}}, "gap_at_Γ_eV": {"r²SCAN+rVV10": 1.49, "PBE0-D3(BJ)": 3.42}}, "top": {"distances_Å": {"M–X": 2.49, "M–Y": 1.99, "Y–H": 0.76, "X–H": 1.99}, "Bader_charges": {"M": 1.32, "X": -1.27, "Y": -0.03, "H": 0.04}, "other_bonds_changed": {"made": {"Ga–O": 1, "O–Zn": 1}, "parted": {"In–O": 1, "O–Zn": 1}}, "gap_at_Γ_eV": {"r²SCAN+rVV10": 1.58, "PBE0-D3(BJ)": 3.48}}, "products": {"distances_Å": {"M–X": 3.01, "M–Y": 1.68, "Y–H": 1.53, "X–H": 0.98}, "Bader_charges": {"M": 1.2, "X": -1.27, "Y": -0.43, "H": 0.58}, "Y's_neighbours_Å": "Zn 1.68, In 1.90", "other_bonds_changed": {"made": {"Ga–O": 1, "In–H(Y)": 1}, "parted": {"In–O": 1}}, "gap_at_Γ_eV": {"r²SCAN+rVV10": 1.65, "PBE0-D3(BJ)": 3.46}}, "atoms_about_M_at_the_top_Å": "Zn(M) 0.00 0.00 0.00; H(H) 1.28 -0.63 1.32; O -0.66 0.75 1.69; O -1.49 -1.02 -0.78; H(Y) 1.54 0.08 1.25; O 1.31 1.48 -0.55; O 0.95 -1.07 -1.76; O(X) -0.13 -2.02 1.46; In -1.83 -0.54 2.76; In -1.80 -2.85 0.63; O 3.54 -0.95 0.66; In 3.56 1.24 0.07; O 1.17 -0.70 3.53; O 2.75 2.67 1.29; Ga 0.49 -2.46 3.20; In 3.09 -1.14 2.81; O -1.35 -2.38 3.74; O 2.16 -3.17 2.90", "rates": {"25 °C": {"log10_prefactor_per_s": 13.3, "log10_rate_once_there_per_s": 5.7, "log10_rate_at_1_bar_per_s": -15.6, "its_range_over_the_methods": [-17.7, -15.6], "free_energy_of_reaction_eV": 0.18}, "400 °C": {"log10_prefactor_per_s": 13.4, "log10_rate_once_there_per_s": 10.0, "log10_rate_at_1_bar_per_s": -2.8, "its_range_over_the_methods": [-3.8, -2.8], "free_energy_of_reaction_eV": 0.65}, "900 °C": {"log10_prefactor_per_s": 13.4, "log10_rate_once_there_per_s": 11.5, "log10_rate_at_1_bar_per_s": 1.6, "its_range_over_the_methods": [1.0, 1.6], "free_energy_of_reaction_eV": 1.28}}}, "doubts": ["Some of these results are doubtful; see the notes after them."], "notes_on_the_results": {"doubts": ["With the gas taken from the path's start, the film relaxes to a form 0.18 eV over its first, so energies over the bare film may be too high by as much, and the barrier off by as much."]}}, {"cell": 2, "atoms_M_and_X": [93, 54], "chosen_for": "being typical", "outcome": "The path has one saddle.", "over_the_free_gas_and_the_bare_film_eV": {"before the top": {"r²SCAN+rVV10": 0.75, "r²SCAN": 0.88, "rev-vdW-DF2": 0.86, "PBE0-D3(BJ)": 0.76}, "top": {"r²SCAN+rVV10": 1.51, "r²SCAN": 1.64, "rev-vdW-DF2": 1.6, "PBE0-D3(BJ)": 1.54}, "products": {"r²SCAN+rVV10": 1.26, "r²SCAN": 1.38, "rev-vdW-DF2": 1.37, "PBE0-D3(BJ)": 1.24}}, "barrier_eV": {"r²SCAN+rVV10": 0.76, "r²SCAN": 0.76, "rev-vdW-DF2": 0.74, "PBE0-D3(BJ)": 0.78}, "r²SCAN+rVV10": {"zero-point_energies_to_add_eV": {"before the top": 0.18, "top": 0.1, "products": 0.2}, "top's_imaginary_wavenumber_with_the_rest_of_the_film_held_per_cm": 665, "bare_film": {"M's_neighbours_Å": "O 1.92, O 1.94, O 1.99, O 2.03", "X's_neighbours_Å": "Zn 1.94, Zn 1.99, Zn 2.10, In 2.20", "angles_at_X_from_M_degrees": [107, 108, 126], "distances_Å": {"M–X": 1.99}, "Bader_charges": {"M": 1.29, "X": -1.28}, "gap_at_Γ_eV": {"r²SCAN+rVV10": 1.32, "PBE0-D3(BJ)": 3.24}}, "before the top": {"distances_Å": {"M–X": 2.0, "M–Y": 2.22, "Y–H": 0.75, "X–H": 2.72}, "Bader_charges": {"M": 1.3, "X": -1.28, "Y": -0.02, "H": -0.01}, "Y's_neighbours_Å": "H 0.75", "gap_at_Γ_eV": {"r²SCAN+rVV10": 1.4, "PBE0-D3(BJ)": 3.31}}, "top": {"distances_Å": {"M–X": 2.46, "M–Y": 1.94, "Y–H": 0.93, "X–H": 1.31}, "Bader_charges": {"M": 1.27, "X": -1.23, "Y": -0.31, "H": 0.29}, "other_bonds_changed": {"made": {"In–O(X)": 1}, "parted": {"O(X)–Zn": 1}}, "gap_at_Γ_eV": {"r²SCAN+rVV10": 1.49, "PBE0-D3(BJ)": 3.08}}, "products": {"distances_Å": {"M–X": 2.7, "M–Y": 1.72, "Y–H": 1.36, "X–H": 1.0}, "Bader_charges": {"M": 1.19, "X": -1.28, "Y": -0.41, "H": 0.53}, "Y's_neighbours_Å": "Zn 1.72", "other_bonds_changed": {"made": {"In–O(X)": 1}, "parted": {"O(X)–Zn": 1}}, "gap_at_Γ_eV": {"r²SCAN+rVV10": 1.3, "PBE0-D3(BJ)": 2.78}}, "atoms_about_M_at_the_top_Å": "Zn(M) 0.00 0.00 0.00; O 1.25 -1.40 0.03; H(H) 0.99 1.58 0.34; O -1.28 0.46 1.34; H(Y) 0.23 1.93 -0.06; O -0.30 0.62 -1.92; O(X) 2.04 1.03 0.90; Ga -0.88 2.01 2.34; Zn -0.10 2.60 -2.13; In 2.78 -1.17 1.56; Zn 3.41 0.87 -0.49; O 0.49 3.22 1.93; Zn 1.77 3.51 0.37; O 1.58 3.45 -1.51; In 2.33 1.81 2.91; O 4.48 -0.30 0.54; O 3.83 0.29 3.09; O 3.15 3.44 1.77", "rates": {"25 °C": {"log10_prefactor_per_s": 14.0, "log10_rate_once_there_per_s": 1.2, "log10_rate_at_1_bar_per_s": -19.6, "its_range_over_the_methods": [-21.8, -19.6], "free_energy_of_reaction_eV": 1.76}, "400 °C": {"log10_prefactor_per_s": 13.4, "log10_rate_once_there_per_s": 7.7, "log10_rate_at_1_bar_per_s": -5.0, "its_range_over_the_methods": [-6.0, -5.0], "free_energy_of_reaction_eV": 2.27}, "900 °C": {"log10_prefactor_per_s": 13.2, "log10_rate_once_there_per_s": 9.9, "log10_rate_at_1_bar_per_s": 0.0, "its_range_over_the_methods": [-0.6, 0.0], "free_energy_of_reaction_eV": 2.94}}}}, {"cell": 3, "atoms_M_and_X": [92, 82], "chosen_for": "being typical", "no_result": "r²SCAN+rVV10 gave no result here. The search hadn't ended after 112 DFT calculations."}, {"cell": 3, "atoms_M_and_X": [96, 89], "chosen_for": "a low top", "outcome": "The path has one saddle. The barrier counts from another minimum of the molecule's, which lies 0.03 eV under the path's start.", "over_the_free_gas_and_the_bare_film_eV": {"before the top": {"r²SCAN+rVV10": 0.15, "r²SCAN": 0.28, "rev-vdW-DF2": 0.25, "PBE0-D3(BJ)": 0.13}, "top": {"r²SCAN+rVV10": 0.84, "r²SCAN": 0.96, "rev-vdW-DF2": 0.97, "PBE0-D3(BJ)": 0.81}, "products": {"r²SCAN+rVV10": 0.2, "r²SCAN": 0.34, "rev-vdW-DF2": 0.15, "PBE0-D3(BJ)": 0.3}}, "barrier_eV": {"r²SCAN+rVV10": 0.69, "r²SCAN": 0.68, "rev-vdW-DF2": 0.73, "PBE0-D3(BJ)": 0.68}, "r²SCAN+rVV10": {"zero-point_energies_to_add_eV": {"before the top": 0.12, "top": 0.1, "products": 0.25}, "top's_imaginary_wavenumber_with_the_rest_of_the_film_held_per_cm": 529, "bare_film": {"M's_neighbours_Å": "O 1.97, O 1.97, O 1.98, O 2.11", "X's_neighbours_Å": "Zn 1.96, Zn 1.97, In 2.18, In 2.55", "angles_at_X_from_M_degrees": [84, 113, 166], "distances_Å": {"M–X": 1.97}, "Bader_charges": {"M": 1.29, "X": -1.28}, "gap_at_Γ_eV": {"r²SCAN+rVV10": 1.43, "PBE0-D3(BJ)": 3.34}}, "before the top": {"distances_Å": {"M–X": 1.96, "M–Y": 3.49, "Y–H": 0.76, "X–H": 3.53}, "Bader_charges": {"M": 1.28, "X": -1.28, "Y": -0.01, "H": -0.01}, "Y's_neighbours_Å": "H 0.76", "gap_at_Γ_eV": {"r²SCAN+rVV10": 1.49, "PBE0-D3(BJ)": 3.4}}, "top": {"distances_Å": {"M–X": 2.75, "M–Y": 1.87, "Y–H": 0.88, "X–H": 1.39}, "Bader_charges": {"M": 1.27, "X": -1.24, "Y": -0.28, "H": 0.3}, "gap_at_Γ_eV": {"r²SCAN+rVV10": 1.61, "PBE0-D3(BJ)": 3.27}}, "products": {"distances_Å": {"M–X": 3.0, "M–Y": 1.65, "Y–H": 2.2, "X–H": 0.99}, "Bader_charges": {"M": 1.19, "X": -1.31, "Y": -0.32, "H": 0.63}, "Y's_neighbours_Å": "Zn 1.65, Zn 1.75", "other_bonds_changed": {"made": {"Ga–O": 1, "O–Zn(M)": 1, "Zn–H(Y)": 1}, "parted": {"Ga–O": 1}}, "gap_at_Γ_eV": {"r²SCAN+rVV10": 1.22, "PBE0-D3(BJ)": 2.62}}, "atoms_about_M_at_the_top_Å": "Zn(M) 0.00 0.00 0.00; H(Y) -0.82 0.66 -1.54; O -0.65 -0.03 1.83; O 0.78 1.74 -0.46; O 0.72 -1.72 -0.61; H(H) -1.49 0.10 -1.42; O 2.39 -0.09 0.93; O(X) -2.27 -1.03 -1.17; Zn -0.73 -1.99 -1.94; Ga 2.51 1.45 -0.04; O -0.33 -1.19 -3.65; In -3.91 -0.64 0.28; O -1.14 -3.69 -1.06; O -2.70 2.21 -2.02; Zn -1.18 2.82 -3.01; In -3.77 -1.86 -2.52; O -4.25 -2.72 -0.54; O -4.85 -0.13 -1.57", "rates": {"25 °C": {"log10_prefactor_per_s": 12.7, "log10_rate_once_there_per_s": 1.1, "log10_rate_at_1_bar_per_s": -8.3, "its_range_over_the_methods": [-10.6, -7.9], "free_energy_of_reaction_eV": 0.75}, "400 °C": {"log10_prefactor_per_s": 12.4, "log10_rate_once_there_per_s": 7.3, "log10_rate_at_1_bar_per_s": 0.0, "its_range_over_the_methods": [-1.0, 0.1], "free_energy_of_reaction_eV": 1.26}, "900 °C": {"log10_prefactor_per_s": 12.2, "log10_rate_once_there_per_s": 9.3, "log10_rate_at_1_bar_per_s": 2.8, "its_range_over_the_methods": [2.3, 2.9], "free_energy_of_reaction_eV": 1.94}}}}, {"cell": 3, "atoms_M_and_X": [99, 87], "chosen_for": "a low top", "outcome": "The path has one saddle.", "over_the_free_gas_and_the_bare_film_eV": {"before the top": {"r²SCAN+rVV10": -0.11, "r²SCAN": 0.02, "rev-vdW-DF2": -0.02, "PBE0-D3(BJ)": -0.12}, "top": {"r²SCAN+rVV10": 0.8, "r²SCAN": 0.95, "rev-vdW-DF2": 0.79, "PBE0-D3(BJ)": 0.9}, "products": {"r²SCAN+rVV10": 0.54, "r²SCAN": 0.7, "rev-vdW-DF2": 0.51, "PBE0-D3(BJ)": 0.63}}, "barrier_eV": {"r²SCAN+rVV10": 0.91, "r²SCAN": 0.92, "rev-vdW-DF2": 0.81, "PBE0-D3(BJ)": 1.02}, "r²SCAN+rVV10": {"zero-point_energies_to_add_eV": {"before the top": 0.11, "top": 0.11, "products": 0.21}, "top's_imaginary_wavenumber_with_the_rest_of_the_film_held_per_cm": 688, "bare_film": {"M's_neighbours_Å": "O 1.92, O 1.97, O 1.98, O 2.05", "X's_neighbours_Å": "Ga 1.86, Ga 1.95, Zn 2.05, Zn 2.05", "angles_at_X_from_M_degrees": [99, 113, 126], "distances_Å": {"M–X": 2.05}, "Bader_charges": {"M": 1.31, "X": -1.29}, "gap_at_Γ_eV": {"r²SCAN+rVV10": 1.43, "PBE0-D3(BJ)": 3.34}}, "before the top": {"distances_Å": {"M–X": 2.06, "M–Y": 2.46, "Y–H": 0.76, "X–H": 3.31}, "Bader_charges": {"M": 1.32, "X": -1.29, "Y": -0.02, "H": 0.01}, "Y's_neighbours_Å": "H 0.76", "gap_at_Γ_eV": {"r²SCAN+rVV10": 1.51, "PBE0-D3(BJ)": 3.41}}, "top": {"distances_Å": {"M–X": 2.83, "M–Y": 1.73, "Y–H": 0.95, "X–H": 1.32}, "Bader_charges": {"M": 1.25, "X": -1.25, "Y": -0.31, "H": 0.34}, "other_bonds_changed": {"made": {"Ga–O": 1, "O–Zn(M)": 1}}, "gap_at_Γ_eV": {"r²SCAN+rVV10": 1.49, "PBE0-D3(BJ)": 3.37}}, "products": {"distances_Å": {"M–X": 2.94, "M–Y": 1.59, "Y–H": 1.62, "X–H": 1.0}, "Bader_charges": {"M": 1.1, "X": -1.3, "Y": -0.36, "H": 0.59}, "Y's_neighbours_Å": "Zn 1.59", "other_bonds_changed": {"made": {"Ga–O": 1, "O–Zn(M)": 1}}, "gap_at_Γ_eV": {"r²SCAN+rVV10": 1.56, "PBE0-D3(BJ)": 3.28}}, "atoms_about_M_at_the_top_Å": "Zn(M) 0.00 0.00 0.00; H(Y) 0.76 -0.12 1.55; H(H) 0.85 -1.05 1.39; O -0.13 -1.00 -1.73; O -1.19 1.58 -0.61; O 1.87 0.65 -0.64; O -1.39 -1.37 0.88; O(X) 0.88 -2.37 1.27; Zn 1.46 0.14 -2.53; In -1.64 0.31 -2.47; Ga -1.77 -0.71 2.67; Ga -0.62 -3.23 0.25; Ga 3.33 -0.30 -0.02; O -1.12 0.84 3.59; O 0.65 -3.74 -1.04; O 3.56 0.15 1.77; Zn 2.21 -3.44 0.22; O -0.28 -1.51 3.81; Ga 0.93 -2.71 3.08; O -0.55 -4.79 1.26; O 2.75 -2.60 3.34", "rates": {"25 °C": {"log10_prefactor_per_s": 12.5, "log10_rate_once_there_per_s": -2.9, "log10_rate_at_1_bar_per_s": -7.8, "its_range_over_the_methods": [-10.3, -7.7], "free_energy_of_reaction_eV": 1.04}, "400 °C": {"log10_prefactor_per_s": 12.2, "log10_rate_once_there_per_s": 5.4, "log10_rate_at_1_bar_per_s": 0.1, "its_range_over_the_methods": [-1.0, 0.2], "free_energy_of_reaction_eV": 1.52}, "900 °C": {"log10_prefactor_per_s": 12.0, "log10_rate_once_there_per_s": 8.1, "log10_rate_at_1_bar_per_s": 2.9, "its_range_over_the_methods": [2.2, 2.9], "free_energy_of_reaction_eV": 2.16}}}}, {"cell": 3, "atoms_M_and_X": [100, 56], "chosen_for": "being typical", "outcome": "The path has one saddle. With the rest of the film held, the reacting atoms have no unstable vibration at the top, so their softest stands in for it, and any rate is rougher. The products' lowest form is 0.16 eV under the path's own end.", "over_the_free_gas_and_the_bare_film_eV": {"before the top": {"r²SCAN+rVV10": 1.21, "r²SCAN": 1.34, "rev-vdW-DF2": 1.26, "PBE0-D3(BJ)": 1.2}, "top": {"r²SCAN+rVV10": 1.62, "r²SCAN": 1.74, "rev-vdW-DF2": 1.71, "PBE0-D3(BJ)": 1.58}, "products": {"r²SCAN+rVV10": 1.24, "r²SCAN": 1.38, "rev-vdW-DF2": 1.23, "PBE0-D3(BJ)": 1.23}}, "barrier_eV": {"r²SCAN+rVV10": 0.42, "r²SCAN": 0.4, "rev-vdW-DF2": 0.45, "PBE0-D3(BJ)": 0.39}, "r²SCAN+rVV10": {"zero-point_energies_to_add_eV": {"before the top": 0.19, "top": 0.18, "products": 0.2}, "bare_film": {"M's_neighbours_Å": "O 1.98, O 2.02, O 2.05, O 2.12, O 2.21", "X's_neighbours_Å": "In 2.03, Zn 2.05, In 2.10, Zn 2.19", "angles_at_X_from_M_degrees": [94, 101, 118], "distances_Å": {"M–X": 2.05}, "Bader_charges": {"M": 1.33, "X": -1.25}, "gap_at_Γ_eV": {"r²SCAN+rVV10": 1.43, "PBE0-D3(BJ)": 3.34}}, "before the top": {"distances_Å": {"M–X": 2.09, "M–Y": 2.69, "Y–H": 0.75, "X–H": 2.38}, "Bader_charges": {"M": 1.32, "X": -1.25, "Y": 0.02, "H": -0.06}, "Y's_neighbours_Å": "H 0.75", "gap_at_Γ_eV": {"r²SCAN+rVV10": 1.5, "PBE0-D3(BJ)": 3.4}}, "top": {"distances_Å": {"M–X": 2.83, "M–Y": 1.74, "Y–H": 0.83, "X–H": 1.48}, "Bader_charges": {"M": 1.27, "X": -1.21, "Y": -0.2, "H": 0.2}, "gap_at_Γ_eV": {"r²SCAN+rVV10": 1.48, "PBE0-D3(BJ)": 3.25}}, "products": {"distances_Å": {"M–X": 2.87, "M–Y": 1.67, "Y–H": 3.29, "X–H": 1.04}, "Bader_charges": {"M": 1.22, "X": -1.3, "Y": -0.4, "H": 0.63}, "Y's_neighbours_Å": "Zn 1.67, In 2.03", "other_bonds_changed": {"made": {"In–O": 1, "In–H(Y)": 1}, "parted": {"O–Zn": 1}}, "gap_at_Γ_eV": {"r²SCAN+rVV10": 1.45, "PBE0-D3(BJ)": 2.97}}, "atoms_about_M_at_the_top_Å": "Zn(M) 0.00 0.00 0.00; H(Y) 0.43 -0.35 -1.65; H(H) 0.43 0.48 -1.70; O -0.81 1.71 0.33; O -0.55 -1.40 1.25; O 1.99 0.37 0.06; O -1.77 -1.20 -1.14; O(X) 0.60 1.91 -2.00; Zn 0.68 2.18 1.71; Ga -2.23 -1.80 0.51; O 0.93 0.60 2.78; O 1.26 -2.28 -1.82; Ga -0.57 -2.27 -2.28; Zn -1.06 2.93 -1.33; In 2.95 -1.40 -0.92; In 2.63 1.74 -1.48; O -0.84 -0.81 -3.52; O -2.05 1.81 -2.63; In -0.14 1.21 -3.80; O 2.66 3.05 -3.09; O -0.34 4.33 -2.77; Ga 1.50 4.42 -2.95", "rates": {"25 °C": {"log10_prefactor_per_s": 12.9, "log10_rate_once_there_per_s": 5.8, "log10_rate_at_1_bar_per_s": -22.9, "its_range_over_the_methods": [-24.9, -22.2], "free_energy_of_reaction_eV": 1.75}, "400 °C": {"log10_prefactor_per_s": 12.8, "log10_rate_once_there_per_s": 9.6, "log10_rate_at_1_bar_per_s": -6.7, "its_range_over_the_methods": [-7.5, -6.3], "free_energy_of_reaction_eV": 2.27}, "900 °C": {"log10_prefactor_per_s": 12.7, "log10_rate_once_there_per_s": 10.9, "log10_rate_at_1_bar_per_s": -1.1, "its_range_over_the_methods": [-1.6, -1.0], "free_energy_of_reaction_eV": 2.96}}}}], "run_times": ["r²SCAN+rVV10 relaxation of the film alone, in VASP, 3 runs (105 atoms): 842 to 3,823 s each on 16 vCPUs (AMD EPYC).", "a search for the reaction's paths with the learned potential PET-MAD and D3(BJ), 3 runs (107 atoms): 4,134 to 6,128 s each on 8 vCPUs (AMD EPYC).", "r²SCAN+rVV10 search for the saddle and its two sides, in VASP, with the learned potential PET-MAD choosing the steps, 7 runs (107 atoms): 3,470 to 29,236 s each on 16 vCPUs (AMD EPYC, Intel Xeon).", "r²SCAN+rVV10 relaxation of the products, in VASP, with the learned potential PET-MAD choosing the steps, 7 runs (107 atoms): 774 to 4,673 s each on 16 vCPUs (AMD EPYC, Intel Xeon).", "single points in r²SCAN+rVV10, then rev-vdW-DF2, then r²SCAN, then PBE0-D3(BJ), in VASP, 22 runs (2 to 107 atoms): 162 to 16,575 s each on 16 vCPUs (AMD EPYC, Intel Xeon).", "r²SCAN+rVV10 vibrations of the reacting atoms, by finite differences, in VASP, 24 runs (105 to 107 atoms): 1,928 to 5,586 s each on 16 vCPUs (AMD EPYC, Intel Xeon).", "r²SCAN+rVV10 single points with no spin, opposed spins and as a triplet, in VASP, 12 runs (107 atoms): 2,507 to 6,105 s each on 16 vCPUs (AMD EPYC, Intel Xeon).", "r²SCAN+rVV10 relaxation of the film once the gas is taken out, in VASP, with the learned potential PET-MAD choosing the steps, 6 runs (105 atoms): 666 to 3,135 s each on 16 vCPUs (AMD EPYC, Intel Xeon).", "r²SCAN+rVV10 relaxation and vibrations of the free gas, in VASP (2 atoms): 198 s on 16 vCPUs (AMD EPYC)."]}